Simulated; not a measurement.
{"formula": "Ca2NiRh3Sb4", "space_group": "P-4m2", "property": "electric field gradients and quadrupole couplings", "method": {"name": "r²SCAN", "program": "dft", "known_error": "In our tests on 74 crystals, 83 quadrupole couplings of various elements lay typically 10% from the measured ones, and within 25% four times in five, though small ones can be far off."}, "notes": ["The gradients are for atoms at rest. Vzz is the tensor's principal value of largest size. A coupling is the size of eQVzz/h, for the isotope's tabulated quadrupole moment Q (Stone, IAEA, INDC(NDS)-0833, 2021). A site's number counts its element's sites in the structure's order.", "Spin–orbit coupling is left out, which can move the gradients at and beside Sb. In our tests it moved some heavy elements' by next to nothing, and Bi's in Bi₂Se₃ by over half."], "caution": "Some of these results are doubtful; see the notes after them.", "structure": {"cell": {"a": 4.507, "c": 10.388}, "sites": [["Ca", "2g", 0, 0.5, 0.2419], ["Ni", "1a", 0, 0, 0], ["Rh", "1b", 0.5, 0.5, 0], ["Rh", "2g", 0, 0.5, 0.6267], ["Sb", "1c", 0.5, 0.5, 0.5], ["Sb", "1d", 0, 0, 0.5], ["Sb", "2g", 0, 0.5, 0.8763]], "relaxed_in": "r²SCAN", "starting_structure": "a calculated one from the Alexandria database"}, "values": {"sites": {"Ca": {"Vzz_1e21_V_per_m2": 0.61, "asymmetry": 0.56, "isotope": "43Ca", "quadrupole_coupling_size_MHz": 0.598, "highest_NQR_line_MHz": 0.124}, "Ni": {"Vzz_1e21_V_per_m2": 0.0}, "Rh1": {"Vzz_1e21_V_per_m2": 1.1, "asymmetry": 0.0}, "Rh2": {"Vzz_1e21_V_per_m2": -4.13, "asymmetry": 0.01}, "Sb1": {"Vzz_1e21_V_per_m2": -17.1, "asymmetry": 0.0, "Vzz_axis": "along c", "isotope": "121Sb", "quadrupole_coupling_size_MHz": 225, "highest_NQR_line_MHz": 67.4}, "Sb2": {"Vzz_1e21_V_per_m2": -16.8, "asymmetry": 0.0, "Vzz_axis": "along c", "isotope": "121Sb", "quadrupole_coupling_size_MHz": 220, "highest_NQR_line_MHz": 66.1}, "Sb3": {"Vzz_1e21_V_per_m2": 2.06, "asymmetry": 0.31, "Vzz_axis": "at right angles to c", "isotope": "121Sb", "quadrupole_coupling_size_MHz": 27.0, "highest_NQR_line_MHz": 7.96}}}, "ground_state": {"method": "r²SCAN", "program": "dft", "energy_above_hull_meV_per_atom": 62, "magnetic_order": "none"}, "notes_on_the_results": {"notes": ["By Löwdin's projections, Sb1's p orbital along the axis of Vzz holds 1.30 electrons, and the two across it 1.05 each on average; Sb2's p orbital along the axis of Vzz holds 1.30 electrons, and the two across it 1.05 each on average; Sb3's p orbital along the axis of Vzz holds 1.25 electrons, and the two across it 1.19 each on average. These counts move charge from anions to cations, so they compare only between sites with like neighbours, and to about 0.03 electron. In our tests such counts followed large changes of a gradient, but not always those of about 10%.", "At Ni, Vzz is under 0.005 in size, and is counted as zero.", "At Ca, Rh1 and Rh2, a coarser mesh of k-points may change the gradient by up to a quarter, or by 0.04 × 10²¹ V/m² where it is small."]}, "run_times": {"this_property": ["r²SCAN single point with electric field gradients (10 atoms, 1,960 k-points): 22 s on 16 vCPUs (AMD EPYC).", "r²SCAN single point with electric field gradients (10 atoms, 864 k-points): 70 s on 4 vCPUs (AMD EPYC).", "r²SCAN single point (10 atoms, 432 k-points): 47 s on 4 vCPUs (AMD EPYC).", "Together these used 14 vCPU-minutes."]}}